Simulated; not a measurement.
{"formula": "SrZn2Ga2", "space_group": "I4/mmm", "property": "electric field gradients and quadrupole couplings", "method": {"name": "r²SCAN", "program": "dft", "known_error": "In our tests on 74 crystals, 83 quadrupole couplings of various elements lay typically 10% from the measured ones, and within 25% four times in five, though small ones can be far off."}, "notes": ["The gradients are for atoms at rest. Vzz is the tensor's principal value of largest size. A coupling is the size of eQVzz/h, for the isotope's tabulated quadrupole moment Q (Stone, IAEA, INDC(NDS)-0833, 2021)."], "caution": "Some of these results are doubtful; see the notes after them.", "structure": {"cell": {"a": 4.335, "c": 10.707}, "sites": [["Sr", "2a", 0, 0, 0], ["Zn", "4d", 0, 0.5, 0.25], ["Ga", "4e", 0, 0, 0.3808]], "relaxed_in": "r²SCAN", "starting_structure": "a calculated one from the Open Quantum Materials Database"}, "values": {"sites": {"Sr": {"Vzz_1e21_V_per_m2": 2.37, "asymmetry": 0.0, "isotope": "87Sr", "quadrupole_coupling_size_MHz": 17.5, "highest_NQR_line_MHz": 2.91}, "Zn": {"Vzz_1e21_V_per_m2": -1.96, "asymmetry": 0.0, "isotope": "67Zn", "quadrupole_coupling_size_MHz": 5.78, "highest_NQR_line_MHz": 1.74}, "Ga": {"Vzz_1e21_V_per_m2": 1.18, "asymmetry": 0.0, "Vzz_axis": "along c (towards a neighbouring Ga)", "isotope": "69Ga", "quadrupole_coupling_size_MHz": 4.9, "highest_NQR_line_MHz": 2.45}}}, "ground_state": {"method": "r²SCAN", "program": "dft", "energy_above_hull_meV_per_atom": 0, "magnetic_order": "none"}, "notes_on_the_results": {"notes": ["At Ga, a coarser mesh of k-points changes the gradient by 13%.", "By Löwdin's projections, Ga's p orbital along the axis of Vzz holds 0.87 electrons, and the two across it 0.98 each on average. These counts move charge from anions to cations, so they compare only between sites with like neighbours, and to about 0.03 electron. In our tests an imbalance of under 0.2 electron followed the gradient poorly.", "At Sr and Zn, a coarser mesh of k-points may change the gradient by up to a quarter, or by 0.04 × 10²¹ V/m² where it is small."]}, "run_times": {"this_property": ["r²SCAN single point with electric field gradients, 2 runs (5 atoms): 14 s (1,944 k-points) and 26 s (4,000 k-points) on 4 vCPUs.", "r²SCAN single point (5 atoms, 864 k-points): 11 s on 4 vCPUs (AMD EPYC).", "Together these used 3.4 vCPU-minutes."]}}